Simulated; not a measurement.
{"formula": "Sc2S2BrCl", "space_group": "Pmm2", "property": "band gap", "method": {"name": "HSE06, without phonons or spin–orbit coupling, but for the values that name the coupling", "program": "dft", "known_error": "In our tests on 150 semiconductors to which it gave 1 to 4 eV, HSE06 missed the measured gap by 0.3 eV on average, and was up to about 1 eV too narrow in ionic ones."}, "notes": ["HSE06's band edges were sought on its k-mesh, at points where the ground state's bands lie at or near their edges, and where its own levels pointed to a narrower gap. So a place that symmetry doesn't fix is usually taken from those bands, and is only rough.", "Coordinates of k are in the reciprocal axes of the conventional cell."], "structure": {"cell": {"a": 3.715, "b": 5.094, "c": 7.649}, "sites": [["Sc", "1a", 0, 0, 0], ["Sc", "1d", 0.5, 0.5, 0.2693], ["S", "1b", 0, 0.5, 0.0371], ["S", "1c", 0.5, 0, 0.2338], ["Br", "1b", 0, 0.5, 0.5151], ["Cl", "1c", 0.5, 0, 0.78]], "relaxed_in": "r²SCAN+rVV10", "starting_structure": "a calculated one, made by putting other elements into a structure from the Materials Project or the Crystallography Open Database and relaxing it with the learned potential PET-OMat"}, "values": {"band_gap_eV": 3.06, "gap_type": "indirect", "valence_top_at": "Γ", "conduction_bottom_at": "near k = (0.5, 0.07, 0)", "least_direct_gap_eV": 3.1, "least_direct_gap_at": "Γ", "band_gap_with_spin_orbit_eV": 3.03}, "ground_state": {"method": "r²SCAN+rVV10", "program": "dft", "energy_above_hull_meV_per_atom": 1, "band_gap_eV": 2.34, "magnetic_order": "none"}, "notes_on_the_results": {"notes": ["The gap with spin–orbit coupling is HSE06's, less the 0.03 eV that the coupling takes from the gap in r²SCAN on this structure."]}, "run_times": {"this_property": ["HSE06 single point with band energies (6 atoms, 90 k-points, bands at 5 k-points): 11 s on 16 vCPUs (AMD EPYC).", "r²SCAN single point, 2 runs (6 atoms): 5 s (72 k-points) and 6 s (280 k-points) on 4 vCPUs (AMD EPYC).", "r²SCAN single point with band energies, 3 runs (6 atoms, 72 k-points): from 4 s (bands at 18 k-points) to 9 s (bands at 91 k-points) on 4 vCPUs (AMD EPYC), summing to 17 s.", "r²SCAN+SOC single point with band energies (6 atoms, 72 k-points, with a search for the band edges over many further k-points): 14 s on 16 vCPUs (AMD EPYC).", "Together these used 8.5 vCPU-minutes.", "Of these, the runs added for a study of the band edges with spin–orbit coupling (methods run: r²SCAN, r²SCAN+SOC) used 5.6 vCPU-minutes.", "A calculation may also rest on runs that weren't added for it."]}}